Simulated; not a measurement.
{"material": "Sc₃RuC₄ on diamond(001)", "family": "contacts to diamond", "design": {"semiconductor": "diamond", "face": "(001)", "contact": "Sc3RuC4", "termination": null}, "name": "Sc₃RuC₄ on diamond(001)", "semiconductor": "diamond", "semiconductor_face": "(001)", "contact": "Sc3RuC4", "contact_structure": "relaxed from COD 4302610", "contact_space_group": "Immm", "spin": "none, so any magnetic order is left out", "terminating_element": null, "segregated_element": null, "method": "Periodic cells of alternating semiconductor and contact, each with two interfaces and its own orientation of the contact, which takes the strain. The learned potential PET-MAD chose each cell's endings and arrangement. Our DFT code then relaxed all but the semiconductor's middle in r²SCAN (PAW, 480 eV). A barrier joins r²SCAN's Fermi level to the bulk's HSE06 band edges through the electrostatic potential in that middle, with spin–orbit coupling in the valence edge. It and the interface energy are means of the cell's two interfaces. The interface energy is against the bulk semiconductor and the strained contact, whose strain energy is the learned potential's, at the chemical potentials given, which are in the middle of any range that is left free, and against the pure element for any added atoms. That with no reservoir has each cell at the potentials that favour it least, of those that the two crystals allow. A relaxation has settled once its forces are under 0.12 eV/Å and the next step promises under 0.03 eV, or once they are under 0.35 eV/Å and two steps have gained under 0.03 eV.", "check_against_measurements": {"summary": "This method failed its comparison with measurements on such contacts. Against published hole barriers of 38 contacts on bare or terminated diamond, it was 0.62 eV off (root mean square), and 0.31 eV too high on average. The difference between two contacts or terminations was 0.66 eV off, which ties with the 0.67 eV of predicting none. Compounds and interface energies are unchecked. That comparison came before terminated faces were made to keep their order, and a rerun of most of those cases was no better. The calculated gap is 5.30 eV, against a measured 5.47 (as quoted by Baumann and Nemanich, Journal of Applied Physics 83, 2072, 1998). So these values are this method's, and aren't known to be a real contact's.", "properties": {}}, "notes": ["every interface is clean and at 0 K; the search lets the outer 3 to 4 Å of each crystal mix, which for a reactive metal can take up most or all of the contact, as that may be only 11 Å thick", "the search is short and can miss the lowest arrangement, and the barriers have no image lowering or band bending", "the k-mesh is shifted to leave out the zone's centre, so states at a band's very edge aren't sampled; a negative barrier means that the Fermi level lies in the band, and its size is rough", "VASP supplied the band edges' small steps from the k-mesh to the true extrema, and the spin–orbit shift"], "electron_barrier_eV": 3.96, "hole_barrier_eV": 1.34, "hse06_band_gap_eV": 5.3, "interface_energy_J_per_m2": 3.41, "interface_energy_with_no_reservoir_J_per_m2": 4.39, "values_are": "means over the cells", "cells_without_a_result": 0, "barrier_standard_error_eV": 0.21, "barrier_standard_error_is": "from these cells' scatter", "chemical_potentials_against_the_elements_eV": {"C": 0.0, "Sc": -0.88, "Ru": -2.63}, "cells": [{"contact_face": "(001)", "contact_strains_percent": [0.9, -5.0], "area_angstrom2": 57.1, "formula": "C210Ru8Sc32", "electron_barrier_eV": 3.8, "hole_barrier_eV": 1.5, "interface_energy_J_per_m2": 3.3, "rough_electron_barriers_at_the_semiconductors_upper_and_lower_faces_from_the_field_in_its_middle_eV": [3.68, 3.92], "k_mesh": [6, 4, 1], "largest_force_eV_per_angstrom": 0.197, "relaxation_settled": true, "thickest_mixed_layer_angstrom": 0.0, "contact_atoms": 80, "contact_atoms_over_3.6_angstrom_from_the_semiconductors": 51, "structure_from_the_learned_potential": {"lattice_angstrom": [[2.518, 5.035, 0.0], [-10.071, 2.518, 0.0], [-4.669, 0.669, 32.853]], "species": ["C", "C", "C", "C", "C", "C", "C", "C", "Sc", "Sc", "Sc", "Sc", "Sc", "Sc", "Sc", "Sc", "C", "C", "C", "C", "C", "C", "C", "C", "C", "C", "C", "C", "C", "C", "C", "C", "C", "C", "C", "C", "C", "C", "C", "C", "C", "C", "C", "C", "C", "C", "C", "C", "C", "C", "C", "C", "C", "C", "C", "C", "C", "C", "C", "C", "C", "C", "C", "C", "C", "C", "C", "C", "C", "C", "C", "C", "C", "C", "C", "C", "C", "C", "C", "C", "C", "C", "C", "C", "C", "C", "C", "C", "C", "C", "C", "C", "C", "C", "C", "C", "C", "C", "C", "C", "C", "C", "C", "C", "C", "C", "C", "C", "C", "C", "C", "C", "C", "C", "C", "C", "C", "C", "C", "C", "C", "C", "C", "C", "C", "C", "C", "C", "C", "C", "C", "C", "C", "C", "C", "C", "C", "C", "C", "C", "C", "C", "C", "C", "C", "C", "C", "C", "C", "C", "C", "C", "C", "C", "C", "C", "C", "C", "C", "C", "C", "C", "C", "C", "C", "C", "C", "C", "C", "C", "C", "C", "C", "C", "C", "C", "C", "C", "C", "C", "C", "C", "C", "C", "C", "C", "C", "C", "C", "C", "C", "C", "C", "C", "Sc", "Sc", "Sc", "Sc", "Sc", "Sc", "Sc", "Sc", "C", "C", "C", "C", "C", "C", "C", "C", "Ru", "Ru", "Ru", "Ru", "Sc", "Sc", "Sc", "Sc", "C", "C", "C", "C", "C", "C", "C", "C", "Sc", "Sc", "Sc", "Sc", "Sc", "Sc", "Sc", "Sc", "C", "C", "C", "C", "C", "C", "C", "C", "Ru", "Ru", "Ru", "Ru", "Sc", "Sc", "Sc", "Sc"], "cartesian_positions_angstrom": [[-6.8, 3.621, -11.227], [-3.271, 1.415, -11.224], [-0.489, 5.035, -11.197], [-7.067, 5.036, -11.195], [0.119, 0.542, -11.155], [-0.116, 1.978, -11.152], [-3.702, 4.336, -11.147], [-3.855, 5.733, -11.145], [1.258, 3.778, -10.419], [-1.803, 3.359, -10.362], [-5.752, 6.716, -10.362], [-5.038, 2.516, -10.196], [-7.272, 4.081, -9.124], [-2.797, 0.957, -9.122], [0.002, 1.261, -9.039], [-3.783, 5.034, -8.855], [-3.806, 2.619, -8.104], [-6.275, 2.414, -8.105], [1.253, 4.596, -8.001], [1.266, 2.96, -8.007], [-6.14, 5.568, -8.004], [-1.422, 4.512, -7.991], [-1.333, 2.878, -7.978], [-6.219, 7.196, -7.98], [-5.041, 2.523, -7.25], [-7.491, 2.493, -7.166], [-2.586, 2.542, -7.172], [-7.532, 7.457, -7.148], [-0.017, 2.616, -7.151], [0.002, 4.906, -7.133], [-7.555, 5.159, -7.138], [-2.499, 4.929, -7.046], [-5.075, 5.143, -7.049], [0.003, 1.261, -6.325], [-2.525, 1.229, -6.3], [-7.545, 3.81, -6.298], [-5.065, 3.819, -6.274], [-2.489, 6.258, -6.283], [-2.59, 3.751, -6.173], [-4.968, 6.314, -6.169], [-7.531, 6.302, -6.166], [-0.021, 3.761, -6.162], [-8.811, 3.789, -5.389], [-1.255, 1.251, -5.394], [-3.772, 1.246, -5.366], [-6.3, 3.79, -5.36], [-3.738, 6.295, -5.328], [-3.813, 3.764, -5.323], [-1.285, 3.759, -5.304], [-6.274, 6.311, -5.301], [1.259, 3.782, -5.303], [-1.262, 5.033, -4.444], [-8.811, 5.034, -4.455], [-8.805, 2.53, -4.453], [-3.778, 5.032, -4.44], [-6.282, 2.521, -4.458], [-1.265, 2.507, -4.454], [1.259, 5.047, -4.451], [-3.789, 2.503, -4.451], [-6.292, 5.038, -4.443], [-7.553, 2.518, -3.561], [-7.553, 5.036, -3.561], [-5.036, 2.518, -3.561], [-5.036, 5.036, -3.561], [-2.518, 2.518, -3.561], [-2.518, 5.036, -3.561], [0.0, 0.0, -3.561], [0.0, 2.518, -3.561], [0.0, 5.036, -3.561], [-7.553, 3.777, -2.67], [-7.553, 6.294, -2.67], [-5.036, 3.777, -2.67], [-5.036, 6.294, -2.67], [-2.518, 3.777, -2.67], [-5.036, 1.259, -2.67], [0.0, 1.259, -2.67], [0.0, 3.777, -2.67], [-2.518, 1.259, -2.67], [-3.777, 6.294, -1.78], [-6.294, 3.777, -1.78], [-3.777, 1.259, -1.78], [-3.777, 3.777, -1.78], [-1.259, 1.259, -1.78], [-1.259, 3.777, -1.78], [-6.294, 6.294, -1.78], [-8.812, 3.777, -1.78], [1.259, 3.777, -1.78], [-6.294, 2.518, -0.89], [-6.294, 5.036, -0.89], [-3.777, 2.518, -0.89], [-3.777, 5.036, -0.89], [-1.259, 2.518, -0.89], [-1.259, 5.036, -0.89], [-8.812, 2.518, -0.89], [1.259, 2.518, -0.89], [1.259, 5.036, -0.89], [-2.518, 5.036, 0.0], [-5.036, 2.518, 0.0], [0.0, 5.036, 0.0], [-2.518, 2.518, 0.0], [0.0, 0.0, 0.0], [0.0, 2.518, 0.0], [-5.036, 5.036, 0.0], [-7.553, 2.518, 0.0], [-7.553, 5.036, 0.0], [-2.518, 6.294, 0.89], [-5.036, 3.777, 0.89], [-2.518, 1.259, 0.89], [-2.518, 3.777, 0.89], [0.0, 1.259, 0.89], [0.0, 3.777, 0.89], [-5.036, 6.294, 0.89], [-7.553, 3.777, 0.89], [-7.553, 6.294, 0.89], [-1.259, 3.777, 1.78], [-3.777, 1.259, 1.78], [1.259, 3.777, 1.78], [-1.259, 1.259, 1.78], [-6.294, 6.294, 1.78], [-8.812, 3.777, 1.78], [-3.777, 3.777, 1.78], [-3.777, 6.294, 1.78], [-6.294, 3.777, 1.78], [-1.259, 5.036, 2.67], [-3.777, 2.518, 2.67], [1.259, 5.036, 2.67], [-1.259, 2.518, 2.67], [-8.812, 2.518, 2.67], [1.259, 2.518, 2.67], [-3.777, 5.036, 2.67], [-6.294, 2.518, 2.67], [-6.294, 5.036, 2.67], [0.0, 2.518, 3.561], [0.0, 5.036, 3.561], [-7.553, 5.036, 3.561], [0.0, 0.0, 3.561], [-5.036, 5.036, 3.561], [-7.553, 2.518, 3.561], [-2.518, 2.518, 3.561], [-2.518, 5.036, 3.561], [-5.036, 2.518, 3.561], [-5.038, 3.78, 4.432], [-7.56, 3.783, 4.443], [-2.525, 3.775, 4.442], [-2.518, 6.283, 4.448], [-5.04, 6.295, 4.451], [-0.002, 3.786, 4.454], [-2.517, 1.249, 4.451], [-0.004, 1.257, 4.456], [-7.551, 6.299, 4.454], [-3.789, 3.763, 5.314], [-6.296, 3.798, 5.317], [-3.781, 1.243, 5.34], [-3.79, 6.284, 5.331], [1.267, 3.789, 5.35], [-1.268, 3.786, 5.343], [-1.262, 1.255, 5.36], [-8.808, 3.775, 5.354], [-6.287, 6.297, 5.36], [-6.334, 2.561, 6.171], [-3.776, 4.976, 6.203], [-1.275, 2.522, 6.202], [-3.826, 2.492, 6.19], [-8.796, 5.055, 6.21], [-6.265, 5.048, 6.247], [-1.259, 5.049, 6.26], [1.287, 5.036, 6.283], [-8.802, 2.508, 6.282], [-5.127, 2.491, 7.04], [-0.009, 2.546, 7.066], [-2.626, 2.509, 7.092], [-7.493, 5.057, 7.112], [-2.548, 4.998, 7.135], [-7.526, 2.552, 7.154], [-4.97, 4.976, 7.172], [0.004, 5.052, 7.201], [-10.045, 2.542, 7.241], [-2.902, 6.297, 7.91], [-2.496, 3.717, 7.933], [-4.597, 6.277, 7.975], [-7.581, 3.867, 7.98], [-2.486, 1.338, 7.984], [-5.021, 3.62, 7.999], [-0.011, 3.714, 8.035], [0.005, 1.4, 8.055], [-7.543, 6.26, 8.143], [-1.396, 3.39, 8.866], [1.214, 3.454, 8.884], [-1.341, 1.714, 8.885], [-8.744, 4.286, 8.905], [-4.786, 1.6, 9.232], [-4.713, 3.026, 9.306], [-5.189, 6.208, 9.332], [-6.593, 6.034, 9.377], [-0.305, 5.164, 9.855], [-3.382, 4.672, 9.913], [-6.656, 3.75, 9.981], [0.128, 0.391, 10.112], [-8.455, 5.576, 11.28], [-1.502, 2.606, 11.339], [-4.636, 2.053, 11.43], [-5.367, 6.277, 11.509], [-0.117, 4.389, 12.074], [-2.837, 0.765, 12.08], [-3.236, 3.804, 12.144], [-3.476, 5.194, 12.179], [0.229, 1.346, 12.184], [-6.694, 4.46, 12.219], [-6.508, 3.066, 12.232], [-9.636, 2.449, 12.265], [0.058, 2.88, 13.754], [-6.916, 5.996, 13.827], [-3.065, 2.27, 13.765], [-6.226, 1.614, 13.816], [-1.23, 0.356, 13.782], [-8.153, 3.487, 13.837], [-1.807, 4.784, 13.775], [-4.979, 4.137, 13.823], [-0.165, 4.377, 15.404], [-9.63, 2.48, 15.436], [-3.297, 3.742, 15.407], [-6.461, 3.106, 15.439], [0.255, 1.364, 15.424], [-6.657, 4.508, 15.439], [-2.871, 0.745, 15.412], [-3.492, 5.144, 15.421], [-1.518, 2.559, 16.179], [-8.456, 5.699, 16.193], [-4.662, 1.926, 16.187], [-5.302, 6.327, 16.195], [-9.708, 3.184, 17.679], [-6.562, 3.81, 17.68], [-0.261, 5.078, 17.668], [-3.41, 4.443, 17.663], [1.524, 3.882, 18.436], [-7.912, 1.996, 18.441], [-1.619, 3.256, 18.435], [-4.758, 2.628, 18.44], [-1.431, 1.855, 18.435], [-8.354, 5.001, 18.44], [-4.574, 1.223, 18.441], [-5.196, 5.63, 18.446], [-1.191, 0.344, 20.078], [-8.145, 3.518, 20.082], [-1.851, 4.75, 20.059], [-4.963, 4.149, 20.063], [0.05, 2.861, 20.063], [-6.876, 6.035, 20.063], [-3.102, 2.219, 20.08], [-6.235, 1.644, 20.082]]}, "structure_relaxed_in_r2scan": {"lattice_angstrom": [[2.518, 5.035, 0.0], [-10.071, 2.518, 0.0], [-4.671, 0.694, 32.852]], "species": ["C", "C", "C", "C", "C", "C", "C", "C", "Sc", "Sc", "Sc", "Sc", "Sc", "Sc", "Sc", "Sc", "C", "C", "C", "C", "C", "C", "C", "C", "C", "C", "C", "C", "C", "C", "C", "C", "C", "C", "C", "C", "C", "C", "C", "C", "C", "C", "C", "C", "C", "C", "C", "C", "C", "C", "C", "C", "C", "C", "C", "C", "C", "C", "C", "C", "C", "C", "C", "C", "C", "C", "C", "C", "C", "C", "C", "C", "C", "C", "C", "C", "C", "C", "C", "C", "C", "C", "C", "C", "C", "C", "C", "C", "C", "C", "C", "C", "C", "C", "C", "C", "C", "C", "C", "C", "C", "C", "C", "C", "C", "C", "C", "C", "C", "C", "C", "C", "C", "C", "C", "C", "C", "C", "C", "C", "C", "C", "C", "C", "C", "C", "C", "C", "C", "C", "C", "C", "C", "C", "C", "C", "C", "C", "C", "C", "C", "C", "C", "C", "C", "C", "C", "C", "C", "C", "C", "C", "C", "C", "C", "C", "C", "C", "C", "C", "C", "C", "C", "C", "C", "C", "C", "C", "C", "C", "C", "C", "C", "C", "C", "C", "C", "C", "C", "C", "C", "C", "C", "C", "C", "C", "C", "C", "C", "C", "C", "C", "C", "C", "Sc", "Sc", "Sc", "Sc", "Sc", "Sc", "Sc", "Sc", "C", "C", "C", "C", "C", "C", "C", "C", "Ru", "Ru", "Ru", "Ru", "Sc", "Sc", "Sc", "Sc", "C", "C", "C", "C", "C", "C", "C", "C", "Sc", "Sc", "Sc", "Sc", "Sc", "Sc", "Sc", "Sc", "C", "C", "C", "C", "C", "C", "C", "C", "Ru", "Ru", "Ru", "Ru", "Sc", "Sc", "Sc", "Sc"], "cartesian_positions_angstrom": [[-6.814, 3.615, -11.24], [-3.26, 1.42, -11.24], [-0.481, 5.032, -11.216], [-7.072, 5.039, -11.216], [0.144, 0.536, -11.18], [-0.142, 1.982, -11.18], [-3.702, 4.329, -11.17], [-3.854, 5.74, -11.17], [1.259, 3.777, -10.475], [-1.806, 3.369, -10.388], [-5.746, 6.702, -10.388], [-5.036, 2.517, -10.201], [-7.246, 4.08, -9.136], [-2.825, 0.955, -9.136], [-0.0, 1.258, -9.086], [-3.777, 5.035, -8.871], [-3.803, 2.604, -8.093], [-6.268, 2.432, -8.093], [1.254, 4.599, -8.003], [1.262, 2.953, -8.005], [-6.15, 5.562, -7.992], [-1.403, 4.507, -7.993], [-1.322, 2.878, -7.979], [-6.233, 7.191, -7.98], [-5.035, 2.518, -7.221], [-7.503, 2.489, -7.155], [-2.569, 2.545, -7.154], [-7.534, 7.468, -7.136], [-0.019, 2.603, -7.135], [-0.01, 4.915, -7.131], [-7.546, 5.158, -7.131], [-2.497, 4.934, -7.033], [-5.055, 5.137, -7.032], [-0.0, 1.258, -6.309], [-2.525, 1.234, -6.299], [-7.549, 3.8, -6.301], [-5.064, 3.805, -6.27], [-2.49, 6.266, -6.271], [-2.578, 3.746, -6.168], [-4.974, 6.325, -6.168], [-7.529, 6.309, -6.163], [-0.024, 3.763, -6.163], [-8.813, 3.785, -5.39], [-1.259, 1.25, -5.392], [-3.768, 1.247, -5.368], [-6.306, 3.785, -5.368], [-3.741, 6.3, -5.329], [-3.811, 3.771, -5.327], [-1.28, 3.756, -5.302], [-6.272, 6.314, -5.304], [1.259, 3.779, -5.312], [-1.263, 5.033, -4.45], [-8.813, 5.032, -4.458], [-8.807, 2.53, -4.452], [-3.777, 5.037, -4.444], [-6.284, 2.524, -4.456], [-1.264, 2.503, -4.452], [1.26, 5.042, -4.457], [-3.787, 2.508, -4.457], [-6.29, 5.037, -4.451], [-7.553, 2.518, -3.561], [-7.553, 5.036, -3.561], [-5.036, 2.518, -3.561], [-5.036, 5.036, -3.561], [-2.518, 2.518, -3.561], [-2.518, 5.036, -3.561], [0.0, 0.0, -3.561], [0.0, 2.518, -3.561], [0.0, 5.036, -3.561], [-7.553, 3.777, -2.67], [-7.553, 6.294, -2.67], [-5.036, 3.777, -2.67], [-5.036, 6.294, -2.67], [-2.518, 3.777, -2.67], [-5.036, 1.259, -2.67], [0.0, 1.259, -2.67], [0.0, 3.777, -2.67], [-2.518, 1.259, -2.67], [-3.777, 6.294, -1.78], [-6.294, 3.777, -1.78], [-3.777, 1.259, -1.78], [-3.777, 3.777, -1.78], [-1.259, 1.259, -1.78], [-1.259, 3.777, -1.78], [-6.294, 6.294, -1.78], [-8.812, 3.777, -1.78], [1.259, 3.777, -1.78], [-6.294, 2.518, -0.89], [-6.294, 5.036, -0.89], [-3.777, 2.518, -0.89], [-3.777, 5.036, -0.89], [-1.259, 2.518, -0.89], [-1.259, 5.036, -0.89], [-8.812, 2.518, -0.89], [1.259, 2.518, -0.89], [1.259, 5.036, -0.89], [-2.518, 5.036, 0.0], [-5.036, 2.518, 0.0], [0.0, 5.036, 0.0], [-2.518, 2.518, 0.0], [0.0, 0.0, 0.0], [0.0, 2.518, 0.0], [-5.036, 5.036, 0.0], [-7.553, 2.518, 0.0], [-7.553, 5.036, 0.0], [-2.518, 6.294, 0.89], [-5.036, 3.777, 0.89], [-2.518, 1.259, 0.89], [-2.518, 3.777, 0.89], [0.0, 1.259, 0.89], [0.0, 3.777, 0.89], [-5.036, 6.294, 0.89], [-7.553, 3.777, 0.89], [-7.553, 6.294, 0.89], [-1.259, 3.777, 1.78], [-3.777, 1.259, 1.78], [1.259, 3.777, 1.78], [-1.259, 1.259, 1.78], [-6.294, 6.294, 1.78], [-8.812, 3.777, 1.78], [-3.777, 3.777, 1.78], [-3.777, 6.294, 1.78], [-6.294, 3.777, 1.78], [-1.259, 5.036, 2.67], [-3.777, 2.518, 2.67], [1.259, 5.036, 2.67], [-1.259, 2.518, 2.67], [-8.812, 2.518, 2.67], [1.259, 2.518, 2.67], [-3.777, 5.036, 2.67], [-6.294, 2.518, 2.67], [-6.294, 5.036, 2.67], [0.0, 2.518, 3.561], [0.0, 5.036, 3.561], [-7.553, 5.036, 3.561], [0.0, 0.0, 3.561], [-5.036, 5.036, 3.561], [-7.553, 2.518, 3.561], [-2.518, 2.518, 3.561], [-2.518, 5.036, 3.561], [-5.036, 2.518, 3.561], [-5.038, 3.777, 4.433], [-7.553, 3.785, 4.449], [-2.516, 3.775, 4.445], [-2.522, 6.284, 4.45], [-5.039, 6.296, 4.449], [0.003, 3.788, 4.454], [-2.519, 1.249, 4.453], [0.001, 1.253, 4.46], [-7.55, 6.302, 4.462], [-3.787, 3.751, 5.313], [-6.291, 3.798, 5.32], [-3.783, 1.24, 5.34], [-3.794, 6.281, 5.33], [1.266, 3.788, 5.356], [-1.259, 3.783, 5.346], [-1.261, 1.253, 5.354], [-8.803, 3.778, 5.359], [-6.282, 6.312, 5.363], [-6.323, 2.553, 6.17], [-3.767, 4.968, 6.202], [-1.277, 2.519, 6.2], [-3.812, 2.488, 6.196], [-8.792, 5.057, 6.22], [-6.261, 5.056, 6.239], [-1.261, 5.043, 6.268], [1.269, 5.039, 6.288], [-8.802, 2.518, 6.297], [-5.116, 2.494, 7.042], [-0.013, 2.534, 7.066], [-2.596, 2.509, 7.086], [-7.488, 5.069, 7.109], [-2.545, 4.996, 7.137], [-7.514, 2.553, 7.153], [-4.97, 4.982, 7.162], [-0.001, 5.046, 7.201], [-10.057, 2.54, 7.235], [-2.896, 6.294, 7.903], [-2.504, 3.713, 7.961], [-4.586, 6.265, 7.963], [-7.538, 3.867, 7.975], [-2.5, 1.331, 8.012], [-5.049, 3.645, 7.983], [-0.022, 3.706, 8.028], [0.017, 1.392, 8.054], [-7.556, 6.267, 8.117], [-1.373, 3.369, 8.891], [1.215, 3.439, 8.881], [-1.325, 1.717, 8.89], [-8.727, 4.291, 8.901], [-4.764, 1.619, 9.223], [-4.717, 3.045, 9.303], [-5.174, 6.15, 9.323], [-6.562, 6.096, 9.333], [-0.313, 5.187, 9.891], [-3.362, 4.681, 9.966], [-6.621, 3.834, 10.028], [0.126, 0.409, 10.124], [-8.471, 5.612, 11.333], [-1.501, 2.625, 11.382], [-4.654, 2.067, 11.456], [-5.35, 6.309, 11.549], [-0.118, 4.409, 12.098], [-2.872, 0.795, 12.106], [-3.242, 3.809, 12.168], [-3.492, 5.216, 12.207], [0.243, 1.39, 12.191], [-6.675, 4.517, 12.228], [-6.487, 3.1, 12.236], [-9.622, 2.48, 12.248], [0.035, 2.9, 13.779], [-6.92, 6.025, 13.84], [-3.05, 2.285, 13.782], [-6.223, 1.637, 13.836], [-1.223, 0.37, 13.752], [-8.145, 3.515, 13.797], [-1.812, 4.811, 13.75], [-4.974, 4.157, 13.795], [-0.171, 4.405, 15.4], [-9.628, 2.508, 15.414], [-3.303, 3.768, 15.411], [-6.458, 3.137, 15.429], [0.259, 1.395, 15.406], [-6.661, 4.538, 15.43], [-2.87, 0.775, 15.399], [-3.494, 5.17, 15.417], [-1.522, 2.586, 16.174], [-8.456, 5.725, 16.182], [-4.664, 1.955, 16.189], [-5.301, 6.358, 16.19], [-9.71, 3.211, 17.664], [-6.562, 3.847, 17.677], [-0.26, 5.096, 17.666], [-3.409, 4.471, 17.672], [1.533, 3.911, 18.428], [-7.907, 2.033, 18.44], [-1.623, 3.275, 18.436], [-4.768, 2.658, 18.446], [-1.44, 1.873, 18.433], [-8.365, 5.027, 18.429], [-4.568, 1.25, 18.445], [-5.196, 5.667, 18.443], [-1.202, 0.358, 20.046], [-8.149, 3.545, 20.048], [-1.847, 4.765, 20.043], [-4.969, 4.179, 20.046], [0.051, 2.872, 20.071], [-6.878, 6.066, 20.072], [-3.105, 2.232, 20.083], [-6.235, 1.677, 20.084]]}}, {"contact_face": "(001)", "contact_strains_percent": [5.0, -5.4], "area_angstrom2": 44.4, "formula": "C175Ru6Sc24", "electron_barrier_eV": 3.7, "hole_barrier_eV": 1.59, "interface_energy_J_per_m2": 3.36, "rough_electron_barriers_at_the_semiconductors_upper_and_lower_faces_from_the_field_in_its_middle_eV": [3.75, 3.65], "k_mesh": [6, 4, 1], "largest_force_eV_per_angstrom": 0.277, "relaxation_settled": true, "thickest_mixed_layer_angstrom": 0.0, "contact_atoms": 65, "contact_atoms_over_3.6_angstrom_from_the_semiconductors": 46, "structure_from_the_learned_potential": {"lattice_angstrom": [[2.518, 5.035, 0.0], [-7.553, 2.518, 0.0], [-0.304, 1.648, 34.57]], "species": ["C", "C", "C", "C", "C", "C", "Sc", "Sc", "Sc", "Sc", "Sc", "Sc", "C", "C", "C", "C", "C", "C", "C", "C", "C", "C", "C", "C", "C", "C", "C", "C", "C", "C", "C", "C", "C", "C", "C", "C", "C", "C", "C", "C", "C", "C", "C", "C", "C", "C", "C", "C", "C", "C", "C", "C", "C", "C", "C", "C", "C", "C", "C", "C", "C", "C", "C", "C", "C", "C", "C", "C", "C", "C", "C", "C", "C", "C", "C", "C", "C", "C", "C", "C", "C", "C", "C", "C", "C", "C", "C", "C", "C", "C", "C", "C", "C", "C", "C", "C", "C", "C", "C", "C", "C", "C", "C", "C", "C", "C", "C", "C", "C", "C", "C", "C", "C", "C", "C", "C", "C", "C", "C", "C", "C", "C", "C", "C", "C", "C", "C", "C", "C", "C", "C", "C", "C", "C", "C", "C", "C", "C", "C", "C", "C", "C", "C", "C", "C", "C", "C", "C", "C", "C", "C", "C", "C", "C", "C", "C", "C", "C", "C", "C", "C", "C", "C", "Sc", "Sc", "Sc", "Sc", "Sc", "Sc", "C", "C", "C", "C", "C", "C", "Ru", "Ru", "Ru", "Sc", "Sc", "Sc", "C", "C", "C", "C", "C", "C", "Sc", "Sc", "Sc", "Sc", "Sc", "Sc", "C", "C", "C", "C", "C", "C", "Ru", "Ru", "Ru", "Sc", "Sc", "Sc"], "cartesian_positions_angstrom": [[-6.36, 2.255, -13.096], [-2.96, 3.064, -13.103], [-3.19, 4.453, -13.103], [0.164, 5.323, -13.079], [-6.54, 3.658, -13.06], [0.546, 3.968, -13.06], [-0.912, 2.204, -12.37], [-1.875, 6.289, -12.347], [-5.11, 5.4, -12.224], [-2.988, 3.754, -10.882], [-6.585, 2.873, -10.872], [0.371, 4.763, -10.86], [-2.828, 6.132, -10.236], [-0.952, 3.082, -10.216], [-1.433, 6.209, -10.191], [-1.046, 1.655, -10.163], [-5.058, 4.277, -9.806], [-5.182, 5.964, -9.766], [-3.769, 6.274, -9.034], [-1.249, 3.649, -8.896], [-6.195, 3.871, -8.885], [-3.791, 3.848, -8.871], [-3.341, 1.246, -8.852], [1.291, 3.739, -8.834], [-1.656, 1.286, -8.818], [-6.264, 2.547, -8.126], [-1.19, 4.988, -8.059], [1.229, 5.013, -8.047], [-3.742, 2.547, -8.027], [-3.732, 5.053, -8.02], [1.184, 2.53, -8.001], [-1.334, 2.5, -7.944], [-7.539, 2.542, -7.176], [-5.015, 2.496, -7.159], [-2.485, 5.051, -7.14], [-5.019, 5.06, -7.102], [-0.027, 2.497, -7.094], [0.01, 4.978, -7.097], [-2.541, 2.556, -7.06], [-5.029, 3.776, -6.252], [-2.514, 6.297, -6.248], [-5.03, 6.319, -6.25], [0.004, 1.248, -6.233], [-0.009, 3.759, -6.201], [-2.531, 1.246, -6.218], [-2.513, 3.796, -6.211], [-6.282, 3.771, -5.348], [-3.775, 6.297, -5.352], [1.265, 3.773, -5.342], [-3.778, 3.78, -5.345], [-1.267, 6.291, -5.341], [-1.259, 1.247, -5.338], [-1.262, 3.776, -5.318], [-6.286, 5.032, -4.453], [-3.782, 5.036, -4.459], [-6.291, 2.516, -4.461], [-3.777, 2.516, -4.451], [1.259, 5.028, -4.446], [-1.263, 5.036, -4.441], [-1.261, 2.512, -4.441], [0.0, 0.0, -3.561], [0.0, 2.518, -3.561], [-5.036, 2.518, -3.561], [-5.036, 5.036, -3.561], [0.0, 5.036, -3.561], [-2.518, 2.518, -3.561], [-2.518, 5.036, -3.561], [0.0, 1.259, -2.67], [0.0, 3.777, -2.67], [-5.036, 3.777, -2.67], [-5.036, 6.294, -2.67], [-2.518, 1.259, -2.67], [-2.518, 3.777, -2.67], [-2.518, 6.294, -2.67], [-3.777, 6.294, -1.78], [-6.294, 3.777, -1.78], [-3.777, 1.259, -1.78], [-3.777, 3.777, -1.78], [1.259, 3.777, -1.78], [-1.259, 1.259, -1.78], [-1.259, 3.777, -1.78], [-6.294, 2.518, -0.89], [1.259, 2.518, -0.89], [-3.777, 2.518, -0.89], [-3.777, 5.036, -0.89], [1.259, 5.036, -0.89], [-1.259, 2.518, -0.89], [-1.259, 5.036, -0.89], [-2.518, 5.036, 0.0], [-5.036, 2.518, 0.0], [0.0, 5.036, 0.0], [-2.518, 2.518, 0.0], [-5.036, 5.036, 0.0], [0.0, 0.0, 0.0], [0.0, 2.518, 0.0], [-2.518, 6.294, 0.89], [-5.036, 3.777, 0.89], [-2.518, 1.259, 0.89], [-2.518, 3.777, 0.89], [-5.036, 6.294, 0.89], [0.0, 1.259, 0.89], [0.0, 3.777, 0.89], [-1.259, 3.777, 1.78], [-3.777, 1.259, 1.78], [1.259, 3.777, 1.78], [-1.259, 1.259, 1.78], [-3.777, 3.777, 1.78], [-3.777, 6.294, 1.78], [-6.294, 3.777, 1.78], [-1.259, 5.036, 2.67], [-3.777, 2.518, 2.67], [1.259, 5.036, 2.67], [-1.259, 2.518, 2.67], [-3.777, 5.036, 2.67], [-6.294, 2.518, 2.67], [1.259, 2.518, 2.67], [0.0, 2.518, 3.561], [0.0, 5.036, 3.561], [-5.036, 5.036, 3.561], [0.0, 0.0, 3.561], [-2.518, 2.518, 3.561], [-2.518, 5.036, 3.561], [-5.036, 2.518, 3.561], [-5.037, 3.771, 4.448], [-5.025, 6.302, 4.444], [-2.519, 3.777, 4.447], [0.006, 3.777, 4.444], [-2.517, 6.297, 4.449], [-0.006, 1.258, 4.453], [-2.518, 1.256, 4.452], [-6.301, 3.774, 5.332], [-3.768, 6.294, 5.34], [-3.775, 3.76, 5.34], [-1.255, 3.783, 5.327], [-1.25, 6.289, 5.348], [1.264, 3.776, 5.336], [-1.273, 1.255, 5.353], [-3.767, 5.03, 6.19], [1.252, 2.512, 6.191], [-1.228, 5.033, 6.222], [-1.288, 2.522, 6.209], [-6.298, 2.52, 6.233], [-3.781, 2.51, 6.26], [1.265, 5.03, 6.255], [-5.034, 5.033, 7.067], [-0.069, 2.488, 7.061], [-2.453, 5.056, 7.068], [-5.046, 2.517, 7.17], [-5.03, 7.547, 7.174], [-2.528, 2.538, 7.189], [0.016, 5.001, 7.19], [-2.564, 6.257, 7.946], [0.045, 1.291, 7.946], [-2.548, 3.877, 7.956], [0.024, 3.662, 7.963], [-5.051, 3.869, 8.028], [-5.023, 6.194, 8.03], [-2.53, 1.251, 8.083], [-6.357, 4.142, 8.86], [-3.716, 5.919, 8.859], [-3.636, 4.274, 8.896], [1.117, 3.265, 8.9], [-2.515, 1.269, 9.479], [2.057, 5.088, 9.773], [-4.588, 2.458, 9.776], [-1.278, 3.726, 9.816], [-3.485, 5.322, 11.272], [0.966, 2.208, 11.281], [-2.528, 1.235, 11.545], [-4.771, 3.542, 12.032], [-5.303, 6.493, 12.039], [-0.453, 0.335, 12.062], [-4.586, 2.147, 12.062], [-1.479, 4.419, 12.078], [-1.05, 3.088, 12.089], [-1.865, 5.781, 13.682], [-0.661, 1.736, 13.681], [-5.028, 5.021, 13.662], [-2.962, 3.258, 13.697], [0.433, 4.258, 13.699], [-6.296, 2.504, 13.661], [-4.515, 2.212, 15.283], [-1.102, 3.075, 15.289], [-5.337, 6.427, 15.27], [-1.419, 4.442, 15.29], [-0.529, 0.266, 15.278], [-4.738, 3.605, 15.277], [-3.378, 5.427, 16.053], [-2.524, 1.243, 16.015], [0.85, 2.087, 16.049], [-1.256, 3.762, 17.542], [2.097, 4.609, 17.517], [-4.634, 2.908, 17.526], [-2.664, 1.928, 18.268], [0.728, 2.784, 18.288], [-3.493, 6.119, 18.294], [-3.241, 4.732, 18.288], [0.142, 5.587, 18.28], [-6.606, 3.908, 18.29], [-3.011, 3.309, 19.882], [0.571, 4.24, 19.904], [-6.369, 2.481, 19.89], [-1.677, 5.822, 19.874], [-0.843, 1.74, 19.897], [-5.056, 4.988, 19.887]]}, "structure_relaxed_in_r2scan": {"lattice_angstrom": [[2.518, 5.035, 0.0], [-7.553, 2.518, 0.0], [-0.321, 1.624, 34.651]], "species": ["C", "C", "C", "C", "C", "C", "Sc", "Sc", "Sc", "Sc", "Sc", "Sc", "C", "C", "C", "C", "C", "C", "C", "C", "C", "C", "C", "C", "C", "C", "C", "C", "C", "C", "C", "C", "C", "C", "C", "C", "C", "C", "C", "C", "C", "C", "C", "C", "C", "C", "C", "C", "C", "C", "C", "C", "C", "C", "C", "C", "C", "C", "C", "C", "C", "C", "C", "C", "C", "C", "C", "C", "C", "C", "C", "C", "C", "C", "C", "C", "C", "C", "C", "C", "C", "C", "C", "C", "C", "C", "C", "C", "C", "C", "C", "C", "C", "C", "C", "C", "C", "C", "C", "C", "C", "C", "C", "C", "C", "C", "C", "C", "C", "C", "C", "C", "C", "C", "C", "C", "C", "C", "C", "C", "C", "C", "C", "C", "C", "C", "C", "C", "C", "C", "C", "C", "C", "C", "C", "C", "C", "C", "C", "C", "C", "C", "C", "C", "C", "C", "C", "C", "C", "C", "C", "C", "C", "C", "C", "C", "C", "C", "C", "C", "C", "C", "C", "Sc", "Sc", "Sc", "Sc", "Sc", "Sc", "C", "C", "C", "C", "C", "C", "Ru", "Ru", "Ru", "Sc", "Sc", "Sc", "C", "C", "C", "C", "C", "C", "Sc", "Sc", "Sc", "Sc", "Sc", "Sc", "C", "C", "C", "C", "C", "C", "Ru", "Ru", "Ru", "Sc", "Sc", "Sc"], "cartesian_positions_angstrom": [[-6.315, 2.299, -13.117], [-2.927, 3.08, -13.124], [-3.142, 4.483, -13.115], [0.174, 5.35, -13.111], [-6.536, 3.7, -13.112], [0.571, 3.992, -13.105], [-0.893, 2.253, -12.388], [-1.834, 6.3, -12.382], [-5.086, 5.439, -12.289], [-2.964, 3.794, -10.911], [-6.549, 2.912, -10.922], [0.424, 4.811, -10.9], [-2.78, 6.219, -10.212], [-0.921, 3.129, -10.173], [-1.418, 6.179, -10.18], [-1.003, 1.695, -10.157], [-5.031, 4.273, -9.816], [-5.138, 5.947, -9.769], [-3.78, 6.281, -9.014], [-1.334, 3.672, -8.872], [-6.224, 3.858, -8.918], [-3.78, 3.846, -8.861], [-3.323, 1.233, -8.842], [1.296, 3.729, -8.856], [-1.645, 1.282, -8.817], [-6.269, 2.539, -8.117], [-1.204, 4.991, -8.05], [1.234, 5.015, -8.04], [-3.746, 2.537, -8.03], [-3.737, 5.065, -8.014], [1.192, 2.517, -8.001], [-1.355, 2.507, -7.938], [-7.539, 2.532, -7.176], [-5.026, 2.499, -7.17], [-2.491, 5.061, -7.134], [-5.03, 5.054, -7.113], [-0.039, 2.495, -7.103], [0.005, 4.978, -7.098], [-2.553, 2.552, -7.054], [-5.027, 3.774, -6.255], [-2.503, 6.305, -6.246], [-5.034, 6.304, -6.249], [-0.008, 1.245, -6.243], [-0.008, 3.758, -6.211], [-2.531, 1.25, -6.215], [-2.516, 3.8, -6.21], [-6.292, 3.767, -5.357], [-3.774, 6.301, -5.358], [1.261, 3.769, -5.34], [-3.779, 3.784, -5.34], [-1.259, 6.291, -5.335], [-1.262, 1.246, -5.336], [-1.261, 3.776, -5.323], [-6.289, 5.027, -4.456], [-3.779, 5.04, -4.458], [-6.289, 2.515, -4.459], [-3.776, 2.519, -4.452], [1.255, 5.028, -4.45], [-1.262, 5.036, -4.445], [-1.262, 2.513, -4.449], [0.0, 0.0, -3.561], [0.0, 2.518, -3.561], [-5.036, 2.518, -3.561], [-5.036, 5.036, -3.561], [0.0, 5.036, -3.561], [-2.518, 2.518, -3.561], [-2.518, 5.036, -3.561], [0.0, 1.259, -2.67], [0.0, 3.777, -2.67], [-5.036, 3.777, -2.67], [-5.036, 6.294, -2.67], [-2.518, 1.259, -2.67], [-2.518, 3.777, -2.67], [-2.518, 6.294, -2.67], [-3.777, 6.294, -1.78], [-6.294, 3.777, -1.78], [-3.777, 1.259, -1.78], [-3.777, 3.777, -1.78], [1.259, 3.777, -1.78], [-1.259, 1.259, -1.78], [-1.259, 3.777, -1.78], [-6.294, 2.518, -0.89], [1.259, 2.518, -0.89], [-3.777, 2.518, -0.89], [-3.777, 5.036, -0.89], [1.259, 5.036, -0.89], [-1.259, 2.518, -0.89], [-1.259, 5.036, -0.89], [-2.518, 5.036, 0.0], [-5.036, 2.518, 0.0], [0.0, 5.036, 0.0], [-2.518, 2.518, 0.0], [-5.036, 5.036, 0.0], [0.0, 0.0, 0.0], [0.0, 2.518, 0.0], [-2.518, 6.294, 0.89], [-5.036, 3.777, 0.89], [-2.518, 1.259, 0.89], [-2.518, 3.777, 0.89], [-5.036, 6.294, 0.89], [0.0, 1.259, 0.89], [0.0, 3.777, 0.89], [-1.259, 3.777, 1.78], [-3.777, 1.259, 1.78], [1.259, 3.777, 1.78], [-1.259, 1.259, 1.78], [-3.777, 3.777, 1.78], [-3.777, 6.294, 1.78], [-6.294, 3.777, 1.78], [-1.259, 5.036, 2.67], [-3.777, 2.518, 2.67], [1.259, 5.036, 2.67], [-1.259, 2.518, 2.67], [-3.777, 5.036, 2.67], [-6.294, 2.518, 2.67], [1.259, 2.518, 2.67], [0.0, 2.518, 3.561], [0.0, 5.036, 3.561], [-5.036, 5.036, 3.561], [0.0, 0.0, 3.561], [-2.518, 2.518, 3.561], [-2.518, 5.036, 3.561], [-5.036, 2.518, 3.561], [-5.039, 3.771, 4.447], [-5.031, 6.302, 4.448], [-2.517, 3.777, 4.448], [0.001, 3.775, 4.449], [-2.51, 6.3, 4.451], [-0.004, 1.254, 4.45], [-2.515, 1.258, 4.454], [-6.302, 3.77, 5.337], [-3.769, 6.301, 5.336], [-3.778, 3.77, 5.338], [-1.258, 3.776, 5.34], [-1.245, 6.3, 5.35], [1.262, 3.782, 5.342], [-1.267, 1.255, 5.352], [-3.767, 5.039, 6.19], [1.249, 2.514, 6.193], [-1.23, 5.038, 6.22], [-1.286, 2.514, 6.225], [-6.292, 2.518, 6.248], [-3.79, 2.522, 6.26], [1.271, 5.035, 6.265], [-5.035, 5.037, 7.072], [-0.051, 2.5, 7.072], [-2.464, 5.054, 7.067], [-5.047, 2.527, 7.182], [-5.021, 7.544, 7.182], [-2.536, 2.54, 7.192], [0.012, 5.014, 7.195], [-2.554, 6.259, 7.962], [0.05, 1.294, 7.966], [-2.537, 3.872, 7.956], [0.02, 3.683, 7.963], [-5.036, 3.874, 8.039], [-5.024, 6.198, 8.04], [-2.535, 1.261, 8.075], [-6.346, 4.161, 8.892], [-3.711, 5.909, 8.893], [-3.638, 4.284, 8.919], [1.129, 3.269, 8.92], [-2.505, 1.27, 9.485], [2.076, 5.103, 9.808], [-4.582, 2.445, 9.814], [-1.272, 3.739, 9.856], [-3.49, 5.291, 11.302], [0.985, 2.246, 11.304], [-2.516, 1.241, 11.563], [-4.794, 3.54, 12.079], [-5.266, 6.509, 12.081], [-0.47, 0.337, 12.129], [-4.555, 2.157, 12.128], [-1.461, 4.432, 12.138], [-1.051, 3.092, 12.142], [-1.862, 5.784, 13.726], [-0.647, 1.743, 13.725], [-5.031, 5.024, 13.696], [-2.946, 3.234, 13.754], [0.435, 4.293, 13.756], [-6.29, 2.506, 13.712], [-4.51, 2.206, 15.315], [-1.094, 3.076, 15.34], [-5.316, 6.44, 15.313], [-1.413, 4.452, 15.34], [-0.521, 0.284, 15.31], [-4.748, 3.604, 15.317], [-3.372, 5.413, 16.103], [-2.512, 1.246, 16.089], [0.861, 2.114, 16.104], [-1.252, 3.765, 17.592], [2.122, 4.628, 17.566], [-4.633, 2.897, 17.565], [-2.669, 1.933, 18.335], [0.74, 2.802, 18.35], [-3.491, 6.12, 18.347], [-3.242, 4.73, 18.346], [0.166, 5.591, 18.338], [-6.591, 3.922, 18.345], [-3.055, 3.3, 19.937], [0.624, 4.254, 19.954], [-6.364, 2.475, 19.944], [-1.664, 5.779, 19.933], [-0.836, 1.786, 19.958], [-5.046, 4.98, 19.943]]}}, {"contact_face": "(001)", "contact_strains_percent": [2.0, -6.1], "area_angstrom2": 57.1, "formula": "C223Ru8Sc32", "electron_barrier_eV": 4.38, "hole_barrier_eV": 0.92, "interface_energy_J_per_m2": 3.57, "k_mesh": [4, 4, 1], "largest_force_eV_per_angstrom": 0.3, "relaxation_settled": true, "thickest_mixed_layer_angstrom": 0.0, "contact_atoms": 83, "contact_atoms_over_3.6_angstrom_from_the_semiconductors": 60, "structure_from_the_learned_potential": {"lattice_angstrom": [[-7.553, 0.0, 0.0], [-2.518, -7.553, 0.0], [1.414, -0.532, 34.538]], "species": ["C", "C", "C", "C", "C", "C", "C", "C", "Sc", "Sc", "Sc", "Sc", "Sc", "Sc", "Sc", "Sc", "C", "C", "C", "C", "C", "C", "C", "C", "C", "C", "C", "C", "C", "C", "C", "C", "C", "C", "C", "C", "C", "C", "C", "C", "C", "C", "C", "C", "C", "C", "C", "C", "C", "C", "C", "C", "C", "C", "C", "C", "C", "C", "C", "C", "C", "C", "C", "C", "C", "C", "C", "C", "C", "C", "C", "C", "C", "C", "C", "C", "C", "C", "C", "C", "C", "C", "C", "C", "C", "C", "C", "C", "C", "C", "C", "C", "C", "C", "C", "C", "C", "C", "C", "C", "C", "C", "C", "C", "C", "C", "C", "C", "C", "C", "C", "C", "C", "C", "C", "C", "C", "C", "C", "C", "C", "C", "C", "C", "C", "C", "C", "C", "C", "C", "C", "C", "C", "C", "C", "C", "C", "C", "C", "C", "C", "C", "C", "C", "C", "C", "C", "C", "C", "C", "C", "C", "C", "C", "C", "C", "C", "C", "C", "C", "C", "C", "C", "C", "C", "C", "C", "C", "C", "C", "C", "C", "C", "C", "C", "C", "C", "C", "C", "C", "C", "C", "C", "C", "C", "C", "C", "C", "C", "C", "C", "C", "C", "C", "C", "C", "C", "C", "C", "C", "C", "C", "C", "C", "C", "C", "C", "Sc", "Sc", "Sc", "Sc", "Sc", "Sc", "Sc", "Sc", "C", "C", "C", "C", "C", "C", "C", "C", "Ru", "Ru", "Ru", "Ru", "Sc", "Sc", "Sc", "Sc", "C", "C", "C", "C", "C", "C", "C", "C", "Sc", "Sc", "Sc", "Sc", "Sc", "Sc", "Sc", "Sc", "C", "C", "C", "C", "C", "C", "C", "C", "Ru", "Ru", "Ru", "Ru", "Sc", "Sc", "Sc", "Sc"], "cartesian_positions_angstrom": [[-6.845, -6.12, -11.243], [-6.069, -7.306, -11.227], [-1.836, -2.28, -11.192], [-8.592, -3.448, -11.17], [-3.546, -5.401, -11.168], [-4.364, -4.248, -11.135], [-6.757, -0.421, -11.082], [-6.093, -1.64, -11.054], [-6.546, -3.908, -10.441], [-1.385, -0.071, -10.45], [-3.941, -2.048, -10.422], [-8.971, -5.678, -10.424], [-6.465, -6.649, -9.03], [-1.421, -2.701, -8.896], [-3.889, -4.914, -8.855], [-6.261, -1.034, -8.598], [-7.887, -4.937, -8.433], [-4.641, -7.512, -8.361], [-1.722, -4.959, -8.321], [-0.76, -0.094, -8.309], [-3.855, -2.562, -8.137], [-7.386, -2.505, -7.156], [-2.7, -2.512, -7.112], [-2.51, -5.032, -7.111], [-7.518, -0.003, -7.105], [-5.492, -5.058, -7.106], [-5.007, -2.529, -7.102], [-7.129, -5.021, -7.092], [-7.171, -7.546, -7.083], [-2.904, -0.001, -7.049], [-2.507, -6.294, -6.292], [-7.493, -1.261, -6.275], [-2.534, -3.782, -6.265], [-7.466, -3.742, -6.274], [-5.102, -3.794, -6.264], [-2.59, -1.279, -6.24], [-4.989, -1.247, -6.244], [-7.463, -6.295, -6.229], [-5.143, -6.284, -6.222], [-3.804, -6.289, -5.381], [-8.791, -3.76, -5.382], [-1.27, -1.269, -5.382], [-8.788, -6.289, -5.384], [-3.793, -3.815, -5.363], [-6.266, -1.226, -5.34], [-6.292, -3.744, -5.297], [-3.778, -1.29, -5.28], [-6.297, -6.293, -5.251], [-8.802, -5.028, -4.485], [-3.782, -7.558, -4.484], [-1.256, -2.516, -4.474], [-3.786, -5.043, -4.464], [-8.8, -7.533, -4.46], [-3.785, -2.545, -4.442], [-6.284, -2.496, -4.443], [-6.294, -5.027, -4.419], [-3.782, -0.006, -4.415], [-2.518, -5.036, -3.561], [-2.518, -2.518, -3.561], [-7.553, -5.036, -3.561], [-7.553, -2.518, -3.561], [-7.553, 0.0, -3.561], [-5.036, -5.036, -3.561], [-5.036, -2.518, -3.561], [-5.036, 0.0, -3.561], [-2.518, 0.0, -3.561], [-2.518, -3.777, -2.67], [-2.518, -1.259, -2.67], [-7.553, -3.777, -2.67], [-7.553, -1.259, -2.67], [-2.518, -6.294, -2.67], [-5.036, -3.777, -2.67], [-5.036, -1.259, -2.67], [-7.553, -6.294, -2.67], [-5.036, -6.294, -2.67], [-8.812, -6.294, -1.78], [-1.259, -3.777, -1.78], [-6.294, -6.294, -1.78], [-6.294, -3.777, -1.78], [-6.294, -1.259, -1.78], [-3.777, -6.294, -1.78], [-3.777, -3.777, -1.78], [-3.777, -1.259, -1.78], [-1.259, -1.259, -1.78], [-8.812, -5.036, -0.89], [-1.259, -2.518, -0.89], [-6.294, -5.036, -0.89], [-6.294, -2.518, -0.89], [-6.294, 0.0, -0.89], [-3.777, -5.036, -0.89], [-3.777, -2.518, -0.89], [-3.777, 0.0, -0.89], [-1.259, 0.0, -0.89], [-7.553, -7.553, 0.0], [-7.553, -5.036, 0.0], [-5.036, -7.553, 0.0], [-5.036, -5.036, 0.0], [-5.036, -2.518, 0.0], [-2.518, -7.553, 0.0], [-2.518, -5.036, 0.0], [-2.518, -2.518, 0.0], [-7.553, -2.518, 0.0], [-7.553, -6.294, 0.89], [-7.553, -3.777, 0.89], [-5.036, -6.294, 0.89], [-5.036, -3.777, 0.89], [-5.036, -1.259, 0.89], [-2.518, -6.294, 0.89], [-2.518, -3.777, 0.89], [-2.518, -1.259, 0.89], [-7.553, -1.259, 0.89], [-3.777, -1.259, 1.78], [-6.294, -6.294, 1.78], [-1.259, -1.259, 1.78], [-3.777, -6.294, 1.78], [-3.777, -3.777, 1.78], [-6.294, -1.259, 1.78], [-8.812, -6.294, 1.78], [-8.812, -3.777, 1.78], [-6.294, -3.777, 1.78], [-6.294, -7.553, 2.67], [-6.294, -5.036, 2.67], [-3.777, -7.553, 2.67], [-3.777, -5.036, 2.67], [-3.777, -2.518, 2.67], [-8.812, -7.553, 2.67], [-8.812, -5.036, 2.67], [-1.259, -2.518, 2.67], [-6.294, -2.518, 2.67], [-2.518, -2.518, 3.561], [-2.518, 0.0, 3.561], [-7.553, -2.518, 3.561], [-2.518, -7.553, 3.561], [-2.518, -5.036, 3.561], [-5.036, -2.518, 3.561], [-7.553, -7.553, 3.561], [-7.553, -5.036, 3.561], [-5.036, -5.036, 3.561], [-7.553, -1.255, 4.449], [-5.038, -3.779, 4.442], [-7.561, -3.776, 4.44], [-5.041, -1.262, 4.442], [-7.556, -6.292, 4.444], [-5.033, -6.296, 4.45], [-2.515, -3.774, 4.451], [-2.523, -6.295, 4.451], [-2.519, -1.26, 4.45], [-6.296, -1.252, 5.326], [-6.298, -3.774, 5.317], [-8.815, -6.286, 5.327], [-3.78, -1.265, 5.327], [-1.261, -3.763, 5.337], [-6.293, -6.291, 5.325], [-1.261, -1.25, 5.348], [-3.779, -6.294, 5.352], [-3.778, -3.787, 5.338], [-6.296, -2.515, 6.2], [-6.292, -5.028, 6.209], [-6.297, 0.004, 6.209], [-8.81, -5.022, 6.217], [-3.778, -0.008, 6.208], [-1.266, -2.503, 6.233], [-3.784, -2.531, 6.219], [-3.781, -7.544, 6.247], [-3.788, -5.041, 6.246], [-5.042, -0.016, 7.068], [-7.543, -5.02, 7.077], [-7.539, -2.485, 7.098], [-5.057, -2.537, 7.1], [-2.527, -2.518, 7.113], [-5.053, -5.039, 7.14], [-2.531, 0.003, 7.133], [-10.06, -7.542, 7.124], [-2.516, -5.032, 7.125], [-7.557, -6.296, 7.902], [-7.545, -3.73, 7.958], [-5.059, -1.296, 7.961], [-2.512, -3.782, 8.003], [-2.537, -1.257, 8.012], [-5.069, -3.79, 8.025], [-7.529, -1.229, 8.023], [-5.068, -6.288, 8.046], [-2.497, -6.294, 8.036], [-8.772, -3.764, 8.87], [-6.395, -6.285, 8.879], [-8.724, -6.298, 8.877], [-3.836, -1.268, 8.872], [-1.256, -1.257, 8.896], [-3.788, -3.775, 8.893], [-6.353, -3.787, 8.949], [-6.247, -1.242, 8.956], [-3.782, -6.294, 8.951], [-8.425, -5.027, 9.715], [-4.18, -0.003, 9.712], [-1.176, -2.53, 9.728], [-3.878, -2.504, 9.725], [-8.389, -7.523, 9.762], [-6.732, -5.059, 9.756], [-3.803, -5.014, 9.758], [-1.254, -0.02, 9.758], [-6.297, -2.519, 9.935], [-7.682, -2.52, 10.763], [-4.921, -2.514, 10.767], [-3.014, -4.902, 10.962], [-2.039, -0.129, 10.963], [-9.204, -4.995, 11.037], [-3.403, -0.045, 11.034], [-5.145, -4.573, 11.512], [-7.465, -0.455, 11.518], [-2.528, -2.521, 11.56], [-7.558, -6.288, 11.656], [-4.986, -1.632, 13.035], [-7.616, -3.392, 13.038], [-2.527, -5.294, 13.113], [-5.043, -7.29, 13.112], [-7.125, -1.182, 13.807], [-5.47, -3.843, 13.804], [-4.689, -5.011, 13.836], [-0.357, -0.015, 13.834], [-2.125, -3.099, 13.848], [-2.92, -1.93, 13.844], [-7.18, -6.88, 13.892], [-7.936, -5.697, 13.89], [-8.813, -4.391, 15.476], [-3.784, -6.287, 15.475], [-3.789, -0.629, 15.476], [-6.301, -2.509, 15.445], [-8.818, -7.236, 15.496], [-1.259, -1.567, 15.47], [-3.79, -3.457, 15.469], [-6.302, -5.34, 15.496], [-2.131, -3.1, 17.099], [-4.644, -4.984, 17.103], [-7.167, -6.878, 17.112], [-7.167, -1.216, 17.1], [-7.953, -5.697, 17.113], [-0.402, -0.036, 17.104], [-2.918, -1.924, 17.099], [-5.434, -3.804, 17.1], [-2.525, -5.345, 17.861], [-5.043, -7.234, 17.858], [-5.044, -1.572, 17.858], [-7.56, -3.455, 17.859], [-7.56, -6.29, 19.348], [-7.559, -0.624, 19.348], [-2.526, -2.513, 19.351], [-5.041, -4.398, 19.348], [-5.433, -0.981, 20.109], [-7.945, -2.862, 20.11], [-2.912, -4.751, 20.111], [-5.435, -6.637, 20.098], [-2.123, -5.93, 20.111], [-2.133, -0.265, 20.1], [-4.647, -2.162, 20.116], [-7.158, -4.038, 20.113], [-8.797, -7.215, 21.738], [-1.268, -1.561, 21.726], [-3.801, -3.476, 21.764], [-6.297, -5.329, 21.729], [-6.292, -2.492, 21.762], [-8.82, -4.389, 21.747], [-3.775, -6.291, 21.73], [-3.785, -0.64, 21.737]]}, "structure_relaxed_in_r2scan": {"lattice_angstrom": [[-7.553, 0.0, 0.0], [-2.518, -7.553, 0.0], [1.429, -0.559, 34.503]], "species": ["C", "C", "C", "C", "C", "C", "C", "C", "Sc", "Sc", "Sc", "Sc", "Sc", "Sc", "Sc", "Sc", "C", "C", "C", "C", "C", "C", "C", "C", "C", "C", "C", "C", "C", "C", "C", "C", "C", "C", "C", "C", "C", "C", "C", "C", "C", "C", "C", "C", "C", "C", "C", "C", "C", "C", "C", "C", "C", "C", "C", "C", "C", "C", "C", "C", "C", "C", "C", "C", "C", "C", "C", "C", "C", "C", "C", "C", "C", "C", "C", "C", "C", "C", "C", "C", "C", "C", "C", "C", "C", "C", "C", "C", "C", "C", "C", "C", "C", "C", "C", "C", "C", "C", "C", "C", "C", "C", "C", "C", "C", "C", "C", "C", "C", "C", "C", "C", "C", "C", "C", "C", "C", "C", "C", "C", "C", "C", "C", "C", "C", "C", "C", "C", "C", "C", "C", "C", "C", "C", "C", "C", "C", "C", "C", "C", "C", "C", "C", "C", "C", "C", "C", "C", "C", "C", "C", "C", "C", "C", "C", "C", "C", "C", "C", "C", "C", "C", "C", "C", "C", "C", "C", "C", "C", "C", "C", "C", "C", "C", "C", "C", "C", "C", "C", "C", "C", "C", "C", "C", "C", "C", "C", "C", "C", "C", "C", "C", "C", "C", "C", "C", "C", "C", "C", "C", "C", "C", "C", "C", "C", "C", "C", "Sc", "Sc", "Sc", "Sc", "Sc", "Sc", "Sc", "Sc", "C", "C", "C", "C", "C", "C", "C", "C", "Ru", "Ru", "Ru", "Ru", "Sc", "Sc", "Sc", "Sc", "C", "C", "C", "C", "C", "C", "C", "C", "Sc", "Sc", "Sc", "Sc", "Sc", "Sc", "Sc", "Sc", "C", "C", "C", "C", "C", "C", "C", "C", "Ru", "Ru", "Ru", "Ru", "Sc", "Sc", "Sc", "Sc"], "cartesian_positions_angstrom": [[-6.851, -6.116, -11.214], [-6.079, -7.304, -11.217], [-1.837, -2.243, -11.205], [-8.582, -3.403, -11.165], [-3.562, -5.393, -11.152], [-4.391, -4.241, -11.135], [-6.794, -0.385, -11.099], [-6.104, -1.584, -11.012], [-6.548, -3.912, -10.461], [-1.402, -0.058, -10.445], [-3.945, -2.043, -10.445], [-8.969, -5.626, -10.438], [-6.47, -6.654, -9.019], [-1.465, -2.646, -8.907], [-3.9, -4.888, -8.846], [-6.261, -1.14, -8.527], [-7.89, -4.933, -8.403], [-4.618, -7.431, -8.358], [-1.702, -4.983, -8.311], [-0.754, -0.216, -8.306], [-3.772, -2.536, -8.16], [-7.524, -2.531, -7.137], [-2.616, -2.504, -7.08], [-2.563, -5.029, -7.124], [-7.571, -0.024, -7.088], [-5.509, -5.052, -7.11], [-4.945, -2.534, -7.142], [-7.147, -5.019, -7.061], [-7.186, -7.543, -7.079], [-2.868, 0.023, -7.044], [-2.538, -6.295, -6.291], [-7.497, -1.28, -6.273], [-2.532, -3.779, -6.258], [-7.492, -3.75, -6.254], [-5.086, -3.779, -6.284], [-2.568, -1.262, -6.237], [-4.975, -1.261, -6.259], [-7.482, -6.297, -6.23], [-5.144, -6.28, -6.216], [-3.814, -6.292, -5.381], [-8.809, -3.778, -5.37], [-1.271, -1.253, -5.366], [-8.802, -6.296, -5.391], [-3.796, -3.811, -5.361], [-6.262, -1.246, -5.351], [-6.283, -3.728, -5.313], [-3.768, -1.284, -5.292], [-6.307, -6.292, -5.256], [-8.808, -5.036, -4.476], [-3.781, -7.55, -4.475], [-1.255, -2.517, -4.472], [-3.786, -5.046, -4.465], [-8.802, -7.541, -4.468], [-3.784, -2.539, -4.448], [-6.281, -2.498, -4.443], [-6.295, -5.017, -4.426], [-3.782, -0.01, -4.416], [-2.518, -5.036, -3.561], [-2.518, -2.518, -3.561], [-7.553, -5.036, -3.561], [-7.553, -2.518, -3.561], [-7.553, 0.0, -3.561], [-5.036, -5.036, -3.561], [-5.036, -2.518, -3.561], [-5.036, 0.0, -3.561], [-2.518, 0.0, -3.561], [-2.518, -3.777, -2.67], [-2.518, -1.259, -2.67], [-7.553, -3.777, -2.67], [-7.553, -1.259, -2.67], [-2.518, -6.294, -2.67], [-5.036, -3.777, -2.67], [-5.036, -1.259, -2.67], [-7.553, -6.294, -2.67], [-5.036, -6.294, -2.67], [-8.812, -6.294, -1.78], [-1.259, -3.777, -1.78], [-6.294, -6.294, -1.78], [-6.294, -3.777, -1.78], [-6.294, -1.259, -1.78], [-3.777, -6.294, -1.78], [-3.777, -3.777, -1.78], [-3.777, -1.259, -1.78], [-1.259, -1.259, -1.78], [-8.812, -5.036, -0.89], [-1.259, -2.518, -0.89], [-6.294, -5.036, -0.89], [-6.294, -2.518, -0.89], [-6.294, 0.0, -0.89], [-3.777, -5.036, -0.89], [-3.777, -2.518, -0.89], [-3.777, 0.0, -0.89], [-1.259, 0.0, -0.89], [-7.553, -7.553, 0.0], [-7.553, -5.036, 0.0], [-5.036, -7.553, 0.0], [-5.036, -5.036, 0.0], [-5.036, -2.518, 0.0], [-2.518, -7.553, 0.0], [-2.518, -5.036, 0.0], [-2.518, -2.518, 0.0], [-7.553, -2.518, 0.0], [-7.553, -6.294, 0.89], [-7.553, -3.777, 0.89], [-5.036, -6.294, 0.89], [-5.036, -3.777, 0.89], [-5.036, -1.259, 0.89], [-2.518, -6.294, 0.89], [-2.518, -3.777, 0.89], [-2.518, -1.259, 0.89], [-7.553, -1.259, 0.89], [-3.777, -1.259, 1.78], [-6.294, -6.294, 1.78], [-1.259, -1.259, 1.78], [-3.777, -6.294, 1.78], [-3.777, -3.777, 1.78], [-6.294, -1.259, 1.78], [-8.812, -6.294, 1.78], [-8.812, -3.777, 1.78], [-6.294, -3.777, 1.78], [-6.294, -7.553, 2.67], [-6.294, -5.036, 2.67], [-3.777, -7.553, 2.67], [-3.777, -5.036, 2.67], [-3.777, -2.518, 2.67], [-8.812, -7.553, 2.67], [-8.812, -5.036, 2.67], [-1.259, -2.518, 2.67], [-6.294, -2.518, 2.67], [-2.518, -2.518, 3.561], [-2.518, 0.0, 3.561], [-7.553, -2.518, 3.561], [-2.518, -7.553, 3.561], [-2.518, -5.036, 3.561], [-5.036, -2.518, 3.561], [-7.553, -7.553, 3.561], [-7.553, -5.036, 3.561], [-5.036, -5.036, 3.561], [-7.556, -1.259, 4.45], [-5.035, -3.778, 4.451], [-7.558, -3.776, 4.448], [-5.034, -1.259, 4.448], [-7.555, -6.295, 4.447], [-5.037, -6.295, 4.453], [-2.516, -3.776, 4.451], [-2.514, -6.292, 4.452], [-2.519, -1.259, 4.45], [-6.297, -1.258, 5.331], [-6.296, -3.782, 5.331], [-8.812, -6.289, 5.34], [-3.774, -1.263, 5.342], [-1.262, -3.764, 5.346], [-6.295, -6.302, 5.335], [-1.263, -1.247, 5.346], [-3.775, -6.298, 5.349], [-3.774, -3.787, 5.345], [-6.298, -2.519, 6.208], [-6.285, -5.038, 6.215], [-6.294, -0.002, 6.218], [-8.814, -5.025, 6.226], [-3.772, -0.007, 6.228], [-1.256, -2.497, 6.238], [-3.78, -2.533, 6.23], [-3.778, -7.546, 6.256], [-3.782, -5.046, 6.249], [-5.041, -0.015, 7.086], [-7.541, -5.021, 7.079], [-7.533, -2.498, 7.118], [-5.056, -2.541, 7.109], [-2.521, -2.518, 7.128], [-5.051, -5.04, 7.147], [-2.526, 0.003, 7.147], [-10.054, -7.543, 7.14], [-2.514, -5.044, 7.135], [-7.553, -6.292, 7.918], [-7.54, -3.741, 7.971], [-5.05, -1.302, 7.969], [-2.51, -3.789, 8.008], [-2.521, -1.253, 8.016], [-5.065, -3.788, 8.035], [-7.516, -1.241, 8.031], [-5.055, -6.29, 8.055], [-2.487, -6.297, 8.05], [-8.775, -3.774, 8.884], [-6.38, -6.288, 8.884], [-8.722, -6.303, 8.887], [-3.816, -1.268, 8.882], [-1.249, -1.263, 8.91], [-3.778, -3.781, 8.91], [-6.348, -3.79, 8.967], [-6.238, -1.25, 8.968], [-3.769, -6.297, 8.96], [-8.43, -5.04, 9.712], [-4.156, 0.001, 9.709], [-1.173, -2.535, 9.713], [-3.855, -2.507, 9.71], [-8.369, -7.527, 9.774], [-6.727, -5.066, 9.774], [-3.819, -5.014, 9.772], [-1.212, -0.028, 9.772], [-6.292, -2.52, 9.911], [-7.712, -2.524, 10.81], [-4.868, -2.513, 10.807], [-3.01, -4.916, 10.987], [-2.027, -0.121, 10.985], [-9.203, -5.051, 11.03], [-3.389, -0.002, 11.032], [-5.093, -4.614, 11.574], [-7.492, -0.414, 11.571], [-2.516, -2.519, 11.642], [-7.548, -6.288, 11.687], [-4.999, -1.642, 13.069], [-7.581, -3.38, 13.074], [-2.506, -5.286, 13.134], [-5.043, -7.299, 13.135], [-7.114, -1.17, 13.812], [-5.469, -3.857, 13.812], [-4.677, -5.033, 13.848], [-0.352, 0.006, 13.848], [-2.111, -3.1, 13.867], [-2.919, -1.932, 13.865], [-7.166, -6.883, 13.887], [-7.935, -5.693, 13.889], [-8.798, -4.392, 15.482], [-3.773, -6.289, 15.487], [-3.786, -0.637, 15.48], [-6.292, -2.514, 15.455], [-8.808, -7.229, 15.478], [-1.244, -1.559, 15.459], [-3.787, -3.467, 15.458], [-6.292, -5.352, 15.478], [-2.124, -3.098, 17.101], [-4.638, -4.986, 17.105], [-7.157, -6.885, 17.103], [-7.156, -1.218, 17.1], [-7.944, -5.698, 17.105], [-0.389, -0.037, 17.106], [-2.91, -1.929, 17.101], [-5.428, -3.808, 17.098], [-2.515, -5.345, 17.847], [-5.032, -7.232, 17.846], [-5.034, -1.572, 17.844], [-7.551, -3.456, 17.84], [-7.551, -6.295, 19.337], [-7.552, -0.631, 19.347], [-2.519, -2.514, 19.35], [-5.036, -4.398, 19.348], [-5.429, -0.981, 20.088], [-7.944, -2.874, 20.087], [-2.916, -4.76, 20.096], [-5.43, -6.636, 20.087], [-2.118, -5.935, 20.095], [-2.126, -0.265, 20.08], [-4.645, -2.17, 20.092], [-7.153, -4.044, 20.092], [-8.789, -7.221, 21.713], [-1.277, -1.579, 21.692], [-3.78, -3.482, 21.736], [-6.298, -5.345, 21.711], [-6.276, -2.495, 21.729], [-8.814, -4.395, 21.73], [-3.768, -6.306, 21.716], [-3.778, -0.638, 21.707]]}}], "notes_on_the_results": {"notes": ["the search could add or remove atoms at the chemical potentials given, as if from a reservoir, and the interface energy includes what that gained; had the two crystals been their only source, with pure elements left over, the same cells would give 4.39 J/m², or less if those elements reacted in turn"]}, "run_times": ["structure search with the learned potential PET-MAD, 3 runs (205 to 263 atoms): 1,511 to 1,942 s each on 16 vCPUs (AMD EPYC).", "r²SCAN relaxation in our DFT code, 3 runs (205 to 263 atoms): 249 to 664 s each on 16 vCPUs (AMD EPYC, Intel Xeon).", "r²SCAN single point in our DFT code (250 atoms): 1,095 s on 16 vCPUs (AMD EPYC).", "r²SCAN single point in our DFT code, 2 runs (205 to 263 atoms): 302 to 321 s each on 16 vCPUs (AMD EPYC, Intel Xeon)."]}